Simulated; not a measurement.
{"formula": "CuHg2InS4", "space_group": "Pmn2_1", "property": "point defect", "of": {"defect": "F on S's site", "site": ["S", "2a", 0, 0.1577, 0.6538]}, "method": {"name": "r²SCAN supercell at one k-point, searched from several starting structures in PBEsol, corrected for its size, and set against HSE06's band edges", "program": "VASP 6.6.1, with our DFT code for the band edges and the permittivity, and pydefect 0.10.1 for the correction", "known_error": "Twenty donors' levels were 0.15 eV from measured ones on average, but the seven deeper than 0.1 eV were 0.4 off and the worst 1.4; formation energies were 0.5 eV off for Schottky and Frenkel pairs, nearly all in halides, and a like calculation of neutral oxygen vacancies was 0.8 eV off; those tests had no host whose gap r²SCAN closes."}, "notes": ["F₂ is taken as no richer than at 1000 K and 1 bar, and all else is at 0 K.", "The remaining notes are on the crystal's structure and ground state.", "r²SCAN puts Cu's and Ag's filled d levels too high, so such a compound's gap is typically 0.6 to 1.1 eV too narrow, and can close."], "caution": "Some of these results are doubtful; see the notes after them.", "structure": {"cell": {"a": 8.022, "b": 7.059, "c": 6.648}, "sites": [["Cu", "2a", 0, 0.1621, 0], ["Hg", "4b", 0.2488, 0.3318, 0.4942], ["In", "2a", 0, 0.8377, 0.4979], ["S", "2a", 0, 0.1577, 0.6538], ["S", "2a", 0, 0.8601, 0.1239], ["S", "4b", 0.2359, 0.3202, 0.1069]], "relaxed_in": "r²SCAN", "starting_structure": "a calculated one from the Alexandria database"}, "values": {"host_band_gap_eV": 0.72, "stable_charges": [1, 0], "transition_levels": [{"charges": "+1/0", "above_valence_band_eV": 0.72, "below_conduction_band_eV": 0.0, "kind": "shallow donor"}], "formation_energy_with_fermi_level_at_valence_band_top_eV": {"+1": 0.24, "0": 0.95, "-1": 1.94}, "formation_energy_with_fermi_level_in_mid_gap_eV": 0.6, "growth_for_these_energies": {"favours_the_defect": "most", "chemical_potentials_from_elements_at_0_K_eV": {"F": -3.26, "S": -0.48}, "in_equilibrium_with": ["the phases into which the crystal would decompose, in its place", "elemental Hg", "solid HgS from the Materials Project", "solid CuInS₂ from the Materials Project", "solid InF₃ from the Materials Project", "solid Cu₂InS₃ from Alexandria"]}}, "ground_state": {"method": "r²SCAN", "program": "our DFT code", "energy_above_hull_meV_per_atom": 15, "magnetic_order": "none"}, "notes_on_the_results": {"notes": ["Charges from +1 to −1 were calculated, in a supercell of 48 atoms whose images lie 9.7 Å apart. There, at one mean-value k-point, away from Γ, VASP relaxed 15 defect structures with PBEsol, and then, with r²SCAN, the best at each charge that the defect held. A relaxation stops, often at its first step in the second functional, once it is predicted to gain under 4 meV more in the first or 8 meV in the second, and that gain is counted. One that runs out of steps may have up to 50 meV left. The size correction (after Kumagai and Oba) uses a static permittivity of 15.2 to 17.7 by axis, from our DFT code's perturbation theory with r²SCAN. That functional gives this crystal next to no gap, so the permittivity is a rough one, from a coarse k-mesh that avoids the points of high symmetry. Of three sites it is on the one that is lowest at a charge of +1, by 0.08 and 0.10 eV in PBEsol. Its other charges were started only there, and on another site its levels may differ.", "Aligned by the mean electrostatic potential, HSE06's valence-band top lies 0.53 eV below r²SCAN's, and its conduction-band bottom 0.18 eV above r²SCAN's, whose gap is 0.01 eV with the supercell's settings. Since its bands meet or nearly do, r²SCAN's edges needn't be the same states as HSE06's, so whatever rests on them is rough. Spin–orbit coupling is left out, and may narrow that gap by up to a few tenths of an eV. Unless it is said below, a deep level stays put while those edges move, so its depth changes by that edge's shift.", "The level (+1/0) is shallow: no deeper state of its electron was found by a search that began in PBEsol, and a hydrogen-like model with a calculated band mass of 0.071 free-electron masses binds it by under 0.01 eV. No negative state was found to be stable in the gap (though the crossing (+1/−1) lies only 0.13 eV inside the conduction band).", "At a charge of +1, it has 1 In at 2.06 Å and 1 Hg at 2.68 Å, where S had 1 Cu at 2.30 Å, 1 In at 2.49 Å and 2 Hg at 2.57 Å (of which 1 Cu is now 3.48 Å away and 1 Hg is now 2.96 Å away), and lies 0.7 Å off the site.", "At a charge of −1 it or the atoms near it can rearrange, but the best such structure that was found misses being stable by 0.27 eV where it comes nearest: it has 1 In at 2.06 Å and 1 Cu at 2.38 Å, where S had 1 Cu at 2.30 Å, 1 In at 2.49 Å and 2 Hg at 2.57 Å (of which 2 Hg are now 2.85 to 2.91 Å away), and lies 1.1 Å off the site, and 2 Hg atoms have moved 0.7 Å towards the defect's site.", "These energies put the crystal 15 meV per atom above its competing phases of other formulas, which is within the functional's error, so it is taken as level with them, which narrows the chemical potentials' range or fixes them.", "With so narrow a gap in r²SCAN the bands are far from parabolic, so the band mass is rough, and so is a shallow level's depth. Only the nearest neighbours are listed, so longer bonds may be left out."]}, "run_times": {"this_property": ["Our DFT code, r²SCAN single point (16 atoms, 36 k-points): 11 s on 4 vCPUs (AMD EPYC 9R45).", "Our DFT code, HSE06 single point, 2 runs (16 atoms, 54 k-points): 1.8 to 2.6 min each on 16 vCPUs (AMD EPYC).", "Our DFT code, HSE06 single point with band energies (16 atoms, 54 k-points, bands at 4 k-points): 7.6 min on 16 vCPUs (AMD EPYC).", "Our DFT code, r²SCAN single point with band energies (16 atoms, 54 k-points, bands at 4 k-points): 28 s on 4 vCPUs (Intel Xeon 6975P-C).", "Our DFT code, r²SCAN DFPT permittivity and Born charges with their ground state (16 atoms, 36 k-points): 22 min on 4 vCPUs (AMD EPYC 9R45).", "Our DFT code, r²SCAN DFPT Γ-point phonons with their ground state (16 atoms, 36 k-points): 38 min on 16 vCPUs (AMD EPYC).", "pydefect, finite-size charge corrections, 13 runs: 1 to 2 s each on 4 vCPUs, summing to 25 s.", "Its runs, timed or not, include those on the perfect crystal, and any on an element, but not those behind its hull of competing phases."]}}